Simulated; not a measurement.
{"material": "I4/mmm SrGa₄(101) on P6/mmm NbB₂(10-11)", "family": "joints between two conductors", "design": {"substrate": "NbB2", "film": "SrGa4", "fit": 1}, "method": "One abrupt interface between two stoichiometric slabs in vacuum, at 0 K, with the film strained to the substrate. Indices are on the axes of each space group's standard setting. Each crystal was relaxed beforehand in r²SCAN+rVV10 in VASP. The learned potential PET-MAD ranked its faces and endings, and with D3 chose the arrangement, and but for magnetic metals and some other magnets set the film's thinning and inner displacements and each slab's far face, which DFT holds as they are. r²SCAN+rVV10 in our DFT code (PAW, 480 eV, dipole correction) relaxed up to 6 Å on each side of the interface, and the same atoms of each slab alone, for up to three pairs of endings. The values are those of the pair with the highest work of separation less the cost of its two cuts, which is the potential's less what the bare slabs gain in DFT.", "check_against_measurements": {"summary": "The works were compared with published values for 30 pairs. The 6 pairs of solid elements, whose values rest on estimated surface energies, were 0.27 J/m² off (root mean square), but the 24 of a metal on a carbide, nitride or boride, mostly measured as liquid drops and then raised by 28% (the median by which the solid metals' calculated surface energies exceed their liquids' measured surface tensions), were 1.3 J/m² too high on average, and their differences hardly beat predicting none (1.15 against 1.26 J/m²). The work functions of 41 faces, nearly all of elements, were 0.31 eV off, and 0.11 eV too low on average. Works between other compounds, and the distance, are unchecked. About a fifth of the library was added after this comparison: most of its magnets, ordered alloys and semimetals, every crystal of over 24 atoms, and those with Pr, Nd or a noble gas.", "properties": {"work of separation": {"bar": "missed, with an error in a change of 1.18 J/m², against a bar of 0.45 and 1.44 for predicting no change", "least_change_taken_as_resolved": "1.45 J/m²"}, "contact potential": {"bar": "missed, with an error in a change of 0.41 eV, against a bar of 0.30 and 0.82 for predicting no change", "least_change_taken_as_resolved": "0.45 eV"}}}, "warnings": ["Nothing tests how far the two crystals would react in time, or whether this interface could be grown. Other faces, endings or oxygen contents can give very different values."], "caution": "Some of these results are doubtful; see the notes after them.", "substrate": {"formula": "NbB2", "space_group": "P6/mmm", "lattice_lengths_A": [3.098, 3.098, 3.32], "face": "(10-11)", "cells_in_the_ending": 1, "outer_planes_before_relaxing": "B, Nb at 0.3 Å, B at 0.7 Å, B at 2.1 Å", "on_the_relaxed_bare_face": "each element's outermost atom lies at a depth of 0.0 Å for B and 0.4 Å for Nb", "bare_work_function_eV": 4.41}, "film": {"formula": "SrGa4", "space_group": "I4/mmm", "lattice_lengths_A": [4.405, 4.405, 10.643], "face": "(101)", "cells_in_the_ending": 1, "outer_planes_before_relaxing": "Ga, Ga at 0.5 Å, Ga at 1.5 Å, Ga at 2.0 Å", "on_the_relaxed_bare_face": "each element's outermost atom lies at a depth of 0.0 Å for Ga and 3.0 Å for Sr", "note": "The lattice lengths are the unstrained crystal's, and the bare levels the strained film's.", "bare_work_function_eV": 4.51}, "fit": "1 cell of SrGa₄(101) on 2 of NbB₂(10-11), with [010] along [2-1-1-3], in 26.4 Å² and 51 atoms; the film is strained by +3.8% and +0.4% in the plane and −1.7% along its normal", "values": {"work_of_separation_J_per_m2": 2.12, "shortest_distance_across_A": 2.24, "contact_potential_eV": 0.09}, "standard_errors": {"work_of_separation_J_per_m2": 0.01, "contact_potential_eV": 0.25, "shortest_distance_across_A": 0.04}, "definitions": {"work_of_separation_J_per_m2": "The energy to part the interface into two relaxed slabs, with the film still strained.", "shortest_distance_across_A": "The shortest distance between an atom of the substrate and one of the film.", "contact_potential_eV": "The film's work function less the substrate's, on the bare faces that join.", "standard_errors": "Rough allowances for tied endings, a field in a slab, charge in r²SCAN's bands or a semimetal's gap on the k-mesh. They aren't statistical, and leave out the method's own error."}, "search": ["the learned potential PET-MAD, with D3's dispersion, relaxed 48 placings of 3 pairs of endings, and has a work of separation of 2.30 J/m² for this one", "NbB₂ ends, before relaxing and in one cell of its face, in B, Nb at 0.3 Å, B at 0.7 Å, B at 2.1 Å", "SrGa₄ ends, before relaxing and in one cell of its face, in Ga, Ga at 0.5 Å, Ga at 1.5 Å, Ga at 2.0 Å"], "other_endings": ["in the same DFT with SrGa₄ ending in Ga, Ga at 0.5 Å, Sr at 1.6 Å, Ga at 2.6 Å, which ranks 0.01 J/m² behind: contact potential −0.40 eV and work of separation 2.14 J/m², with a bare work function of 4.01 eV for SrGa₄ and Ga–B nearest across (its joined cell's furthest atom, of Ga, moved 0.38 Å)", "in the same DFT with SrGa₄ ending in Sr, Ga at 1.0 Å, Ga at 1.6 Å, Ga at 2.5 Å, which ranks 0.54 J/m² behind: contact potential −2.05 eV and work of separation 1.58 J/m², with a bare work function of 2.36 eV for SrGa₄ and Sr–B nearest across (its joined cell's furthest atom, of Ga, moved 1.02 Å)", "another pair of endings ties with the first, in this ranking or in the potential's alone, so its values could have come first"], "bonding": "shortest distance across 2.24 Å (Ga–B, the film's atom first); contacts within 1.17 times their covalent radii and 0.7 Å of both atoms' shortest: Ga–B 7.6 per nm² at 2.24–2.32 Å, Ga–Nb 15.1 per nm² at 2.78–2.85 Å", "structure": {"cell_A": [[1.549, 4.268, 0.0], [-6.196, 0.0, 0.0], [0.0, 0.0, 38.4]], "symbols": "B Nb B B Nb B B Nb B B Nb B B Nb B B Nb B B Nb B B Nb B B Nb B B Nb B B Nb B B Nb B Sr Ga Ga Ga Ga Sr Ga Ga Ga Ga Sr Ga Ga Ga Ga", "substrate_atoms": 36, "positions_from_the_learned_potential_A": [[-3.1, 1.91, 7.53], [-1.55, 0.12, 7.92], [-1.55, 2.54, 7.94], [-1.55, 3.64, 9.56], [-3.1, 1.81, 9.92], [-3.1, 4.22, 10.25], [-1.55, 1.08, 11.65], [-1.55, 3.49, 12.0], [-3.1, 1.62, 12.35], [-3.1, 2.75, 13.74], [-1.55, 0.89, 14.08], [-1.55, 3.3, 14.44], [-3.1, 0.15, 15.82], [-3.1, 2.56, 16.17], [-1.55, 0.72, 16.53], [-1.55, 1.86, 18.0], [-3.1, 0.02, 18.18], [-3.1, 2.41, 18.58], [0.0, 1.91, 7.53], [-4.65, 0.12, 7.92], [-4.65, 2.54, 7.94], [-4.65, 3.64, 9.56], [0.0, 1.81, 9.92], [0.0, 4.22, 10.25], [-4.65, 1.08, 11.65], [-4.65, 3.49, 12.0], [0.0, 1.62, 12.35], [-0.0, 2.75, 13.74], [-4.65, 0.89, 14.08], [-4.65, 3.29, 14.44], [-0.0, 0.15, 15.82], [-0.0, 2.56, 16.18], [-4.65, 0.72, 16.51], [-4.64, 1.84, 17.99], [-4.64, 4.26, 18.17], [0.0, 2.37, 18.64], [-3.15, 0.07, 30.87], [-4.62, 3.12, 30.35], [-0.33, 1.42, 29.7], [-2.64, 2.25, 28.61], [-4.65, 0.59, 28.07], [0.07, 3.66, 27.09], [-3.0, 2.49, 26.03], [-5.0, 0.84, 25.53], [-1.08, 1.53, 24.59], [-1.52, 4.2, 24.01], [-4.59, 3.08, 23.12], [-1.51, 2.34, 22.15], [-3.32, 1.38, 20.66], [0.37, 1.15, 20.68], [-0.07, 3.72, 20.44]], "relaxed_positions_A": [[-3.1, 1.91, 7.53], [-1.55, 0.12, 7.92], [-1.55, 2.54, 7.94], [-1.55, 3.64, 9.56], [-3.1, 1.81, 9.92], [-3.1, 4.22, 10.25], [-1.55, 1.08, 11.65], [-1.55, 3.49, 12.0], [-3.1, 1.62, 12.35], [-3.1, 2.75, 13.74], [-1.56, 0.91, 14.08], [-1.55, 3.31, 14.44], [-3.1, 0.19, 15.83], [-3.1, 2.61, 16.18], [-1.56, 0.76, 16.54], [-1.56, 1.9, 18.02], [-3.1, 0.07, 18.18], [-3.11, 2.46, 18.6], [0.0, 1.91, 7.53], [-4.65, 0.12, 7.92], [-4.65, 2.54, 7.94], [-4.65, 3.64, 9.56], [0.0, 1.81, 9.92], [0.0, 4.22, 10.25], [-4.65, 1.08, 11.65], [-4.65, 3.49, 12.0], [0.0, 1.62, 12.35], [0.0, 2.75, 13.74], [-4.66, 0.91, 14.08], [-4.65, 3.31, 14.44], [-0.01, 0.19, 15.83], [-0.01, 2.6, 16.18], [-4.66, 0.77, 16.52], [-4.65, 1.9, 17.99], [-4.65, 4.32, 18.17], [0.0, 2.41, 18.66], [-3.14, 0.08, 30.92], [-4.61, 3.14, 30.4], [-0.33, 1.44, 29.75], [-2.63, 2.27, 28.66], [-4.65, 0.61, 28.13], [0.08, 3.68, 27.14], [-2.99, 2.51, 26.08], [-4.99, 0.86, 25.59], [-1.08, 1.54, 24.63], [-1.52, 4.24, 24.03], [-4.58, 3.08, 23.17], [-1.48, 2.35, 22.19], [-3.3, 1.44, 20.67], [0.39, 1.14, 20.74], [-0.06, 3.75, 20.46]], "largest_force_eV_per_A": 0.012}, "notes_on_the_results": {"warnings": ["The joined cell has rearranged, moving an atom of Ga in SrGa₄ by 1.5 Å, and another search could end elsewhere."]}, "run_times": ["structure search with the learned potential PET-MAD and D3 (51 atoms): 136 s on 16 vCPUs (AMD EPYC).", "r²SCAN+rVV10 relaxation of a slab in our DFT code, 7 runs (15 to 51 atoms): 45 to 180 s each on 16 vCPUs (Intel Xeon).", "r²SCAN+rVV10 single point of a slab in our DFT code, 7 runs (15 to 51 atoms): 11 to 180 s each on 16 vCPUs (AMD EPYC, Intel Xeon)."]}